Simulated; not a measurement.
{"material": "amorphous Si₅₉B₂₉Al₇Ba₅ oxide", "family": "silicate glasses and oxynitrides", "design": {"base": "Si", "second": "B", "second_percent": 29, "third": "Al", "third_percent": 7, "fourth": "Ba", "fourth_percent": 5, "nitrogen": 0}, "nominal_atomic_percent": {"Al": 2.53, "B": 10.47, "Ba": 1.81, "O": 63.9, "Si": 21.3}, "method": "One cell of this glass, which learned potentials quenched from the melt and DFT then relaxed. One cell's values scatter about the glass's. Springs kept the hot anions from pairing. So fast a quench leaves more disorder than a real glass has, and the composition may really crystallise or unmix. VASP then calculated the cells in r²SCAN+rVV10 at one k-point, without spin. A learned potential proposes how the ions follow a strain or a field, and directions in which it slides are pinned. That can leave one cell's modulus a fifth too high. The moduli are Voigt's averages, an upper bound. Neighbours are counted within 1.32 times the cation's usual distance to its three nearest anions, and their means are over the cations. The mean bond length averages each kind of bond's median. The formation energy is from the elements' crystals and molecules, with no correction. The electrons' responses are plain r²SCAN's. The spectrum is of independent electrons on a finer mesh, with the empty bands raised by HSE06's shift. Tauc's line is fitted where α is 30,000 to 200,000 per cm, and no gap is given where it ends well below the cells' lowest transitions. The index is at 633 nm, from ε∞ in a finite field, with that spectrum's dispersion.", "check_against_measurements": {"summary": "Against measurements on dense films and bulk glasses of oxides and oxynitrides, this method's mean error, and its root-mean-square error in a change, were: density 1% low and 5% (45 cases); Young's modulus 18% low and 21% (29 cases); index 1% high and 3% (34 cases); dielectric constant κ 3% low and 37% (76 cases); Tauc gap 13% low and 23% (31 cases, and 1 with no value). Over amorphous materials of all sorts, they were 1% high and 2% for 50 bond lengths, and 1% high and 13% for 53 coordination numbers. No formation energy or thermal conductivity was compared.", "properties": {"density": {"bar": "met", "least_change_taken_as_resolved": "12%"}, "Young's modulus": {"bar": "missed, with an error in a change of 21% (23% among films), against a bar of 11% and 64% for predicting no change", "least_change_taken_as_resolved": "26%"}, "refractive index": {"bar": "missed, with an error in a change of 4.1% among films, against a bar of 3.5% and 19% for predicting no change", "least_change_taken_as_resolved": "7%"}, "dielectric constant κ": {"bar": "missed, with an error in a change of 37% (45% among films), against a bar of 15% and 90% for predicting no change", "least_change_taken_as_resolved": "57%"}, "Tauc gap": {"bar": "missed, with an error in a change of 23%, against a bar of 9% and 39% for predicting no change", "least_change_taken_as_resolved": "26%"}, "mean bond length": {"bar": "missed, with an error in a change of 2.7% among films, against a bar of 2% and 22% for predicting no change", "least_change_taken_as_resolved": "4%"}, "mean coordination number": {"bar": "missed, with an error in a change of 13% (15% among films), against a bar of 10% and 69% for predicting no change", "least_change_taken_as_resolved": "17%"}}}, "atoms_in_the_cell": {"Al": 2, "B": 10, "Ba": 2, "O": 62, "Si": 21}, "density_g_per_cm3": 2.334, "youngs_modulus_gpa": 47.79, "mean_coordination": 3.886, "mean_bond_length_angstrom": 1.699, "formation_energy_ev_per_atom": -2.897, "static_dielectric_constant": 4.65, "refractive_index": 1.483, "tauc_gap_ev": 7.375, "bulk_modulus_gpa": 32.334, "shear_modulus_gpa": 19.06, "electronic_dielectric_constant": 2.172, "hse06_gap_between_levels_at_gamma_ev": 5.072, "failures": [], "structure_from_the_learned_potential": {"cubic_cell_side_angstrom": 11.281, "positions_angstrom": {"Al": [[3.255, 9.467, 0.066], [5.415, 2.73, 1.877]], "B": [[6.177, 3.883, 4.145], [4.692, 0.312, 4.458], [8.956, 2.286, 6.881], [3.766, 6.792, 8.196], [3.42, 4.239, 8.6], [0.707, 5.238, 3.352], [11.17, 1.109, 6.82], [3.259, 8.053, 6.065], [9.987, 9.234, 3.679], [0.28, 2.909, 3.702]], "Ba": [[7.336, 4.365, 9.721], [8.58, 1.61, 1.846]], "O": [[3.049, 4.55, 0.16], [1.069, 11.049, 3.432], [10.652, 1.834, 3.623], [3.112, 7.153, 7.066], [10.956, 10.778, 9.648], [2.41, 9.683, 1.57], [5.801, 1.149, 1.237], [10.978, 8.397, 10.853], [9.625, 5.984, 7.92], [1.598, 2.651, 3.923], [0.676, 6.282, 4.203], [4.599, 7.605, 3.595], [6.665, 9.034, 4.121], [4.472, 8.69, 5.88], [6.908, 6.95, 2.527], [4.673, 3.611, 8.534], [5.775, 5.192, 4.093], [4.451, 10.373, 3.895], [8.972, 3.731, 0.328], [2.66, 1.082, 2.005], [3.71, 1.246, 4.492], [10.278, 3.982, 9.341], [3.966, 3.128, 2.721], [9.042, 8.355, 3.268], [9.786, 10.621, 3.576], [4.566, 5.808, 1.836], [3.513, 1.238, 8.232], [5.331, 5.934, 10.624], [9.898, 8.602, 8.467], [11.09, 0.295, 5.724], [6.657, 3.168, 3.064], [7.363, 9.31, 1.493], [8.819, 9.77, 10.658], [2.216, 8.713, 10.16], [0.523, 0.09, 0.844], [2.281, 3.491, 8.601], [5.54, 1.616, 9.951], [1.496, 1.374, 9.952], [0.644, 6.988, 8.866], [5.939, 0.599, 4.977], [0.444, 3.951, 0.28], [8.136, 1.678, 5.96], [6.879, 8.026, 10.359], [3.92, 11.053, 10.998], [2.195, 8.253, 5.227], [6.086, 3.286, 5.376], [6.493, 10.663, 10.734], [1.332, 6.467, 0.065], [3.402, 5.581, 8.713], [1.106, 1.338, 7.35], [4.581, 8.352, 0.165], [11.173, 7.531, 6.407], [11.108, 4.165, 3.509], [8.7, 3.553, 7.365], [4.701, 7.6, 8.796], [6.015, 1.652, 7.414], [11.271, 4.131, 6.712], [10.041, 1.626, 7.386], [10.365, 1.779, 10.881], [1.576, 5.213, 2.301], [5.571, 3.755, 0.479], [11.158, 8.796, 4.182]], "Si": [[11.018, 0.29, 4.136], [5.05, 8.948, 4.381], [1.71, 11.046, 1.939], [10.352, 3.438, 10.854], [1.042, 7.649, 10.304], [0.685, 7.664, 5.021], [0.234, 0.652, 10.636], [5.31, 7.539, 10.308], [2.951, 2.036, 3.283], [5.466, 6.366, 3.023], [10.654, 7.257, 7.895], [4.572, 5.007, 0.459], [6.516, 1.815, 5.887], [5.344, 0.455, 11.106], [1.581, 5.025, 0.696], [10.158, 4.405, 7.737], [4.903, 1.977, 8.521], [7.344, 9.38, 11.147], [7.488, 8.428, 2.848], [2.046, 1.877, 8.522], [10.157, 9.38, 9.873]]}}, "structure_relaxed_by_dft": {"cubic_cell_side_angstrom": 11.282, "positions_angstrom": {"Al": [[3.262, 9.462, 0.073], [5.425, 2.725, 1.867]], "B": [[6.189, 3.886, 4.132], [4.687, 0.318, 4.457], [8.961, 2.27, 6.894], [3.75, 6.816, 8.204], [3.415, 4.248, 8.604], [0.71, 5.247, 3.357], [11.173, 1.104, 6.833], [3.251, 8.082, 6.066], [9.977, 9.239, 3.68], [0.28, 2.917, 3.708]], "Ba": [[7.349, 4.406, 9.719], [8.571, 1.589, 1.834]], "O": [[3.041, 4.532, 0.15], [1.059, 11.049, 3.425], [10.654, 1.839, 3.616], [3.089, 7.207, 7.088], [10.968, 10.776, 9.649], [2.416, 9.679, 1.573], [5.81, 1.142, 1.234], [10.991, 8.403, 10.86], [9.636, 5.972, 7.923], [1.599, 2.654, 3.916], [0.687, 6.305, 4.19], [4.595, 7.607, 3.581], [6.657, 9.038, 4.104], [4.472, 8.703, 5.867], [6.9, 6.957, 2.498], [4.671, 3.621, 8.56], [5.785, 5.196, 4.071], [4.444, 10.383, 3.882], [8.956, 3.715, 0.322], [2.656, 1.084, 2.006], [3.703, 1.255, 4.494], [10.294, 3.977, 9.347], [3.979, 3.126, 2.713], [9.037, 8.362, 3.253], [9.776, 10.631, 3.578], [4.556, 5.807, 1.822], [3.52, 1.242, 8.239], [5.316, 5.932, 10.621], [9.905, 8.594, 8.474], [11.096, 0.306, 5.719], [6.667, 3.157, 3.053], [7.353, 9.329, 1.486], [8.83, 9.766, 10.665], [2.233, 8.694, 10.169], [0.526, 0.083, 0.843], [2.279, 3.493, 8.606], [5.549, 1.616, 9.956], [1.504, 1.378, 9.965], [0.639, 6.977, 8.884], [5.933, 0.605, 4.984], [0.433, 3.941, 0.295], [8.143, 1.669, 5.963], [6.885, 8.018, 10.364], [3.922, 11.046, 11.0], [2.189, 8.273, 5.22], [6.104, 3.29, 5.366], [6.493, 10.658, 10.713], [1.329, 6.459, 0.076], [3.396, 5.592, 8.697], [1.11, 1.323, 7.366], [4.593, 8.353, 0.183], [11.186, 7.526, 6.415], [11.109, 4.177, 3.534], [8.705, 3.537, 7.384], [4.693, 7.614, 8.812], [6.016, 1.675, 7.415], [11.275, 4.098, 6.712], [10.038, 1.598, 7.41], [10.364, 1.771, 10.884], [1.58, 5.196, 2.305], [5.573, 3.751, 0.47], [11.142, 8.808, 4.202]], "Si": [[11.016, 0.295, 4.134], [5.042, 8.954, 4.363], [1.713, 11.044, 1.938], [10.348, 3.43, 10.857], [1.049, 7.641, 10.316], [0.684, 7.676, 5.023], [0.239, 0.651, 10.639], [5.312, 7.54, 10.319], [2.954, 2.045, 3.28], [5.461, 6.368, 3.004], [10.661, 7.246, 7.9], [4.562, 4.996, 0.451], [6.524, 1.819, 5.89], [5.347, 0.45, 11.102], [1.578, 5.013, 0.699], [10.168, 4.389, 7.738], [4.909, 1.987, 8.53], [7.349, 9.384, 11.14], [7.482, 8.432, 2.832], [2.05, 1.879, 8.53], [10.167, 9.38, 9.875]]}}, "run_times": ["melt and quench on the learned potential PET-MAD-S 1.6, 6 runs (97 to 103 atoms): 4,798 to 6,744 s each on 4 vCPUs (AMD EPYC).", "r²SCAN+rVV10 relaxation in VASP, 6 runs (97 to 103 atoms): 221 to 940 s each on 16 vCPUs (AMD EPYC, Intel Xeon).", "r²SCAN response to a field in VASP, 4 runs (97 to 103 atoms): 911 to 1,938 s each on 16 vCPUs (AMD EPYC, Intel Xeon).", "r²SCAN response to a field in VASP (again, by damped steps, as the Born charges had missed their sum rule), 2 runs (97 to 102 atoms): 969 to 1,931 s each on 16 vCPUs (AMD EPYC, Intel Xeon).", "r²SCAN+rVV10 force constants in VASP, 4 runs (97 to 103 atoms): 334 to 624 s each on 16 vCPUs (AMD EPYC, Intel Xeon).", "r²SCAN+rVV10 elastic constants in VASP, 6 runs (97 to 103 atoms): 726 to 1,153 s each on 16 vCPUs (AMD EPYC, Intel Xeon).", "HSE06 levels in VASP, 4 runs (97 to 103 atoms): 145 to 246 s each on 16 vCPUs (AMD EPYC, Intel Xeon).", "r²SCAN optical spectrum in VASP, 4 runs (97 to 103 atoms): 414 to 450 s each on 16 vCPUs (AMD EPYC, Intel Xeon)."]}